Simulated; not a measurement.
{"formula": "Sc3CoAl", "space_group": "C2/m", "property": "electric field gradients and quadrupole couplings", "method": {"name": "r²SCAN", "program": "dft", "known_error": "In our tests on 74 crystals, none a known magnet or with a U, 83 quadrupole couplings lay typically 10% from the measured ones, but small ones can be far off, and in four salts with nearly degenerate d orbitals Fe's Mössbauer splittings were mostly 1.6 to 3 times too large."}, "notes": ["The gradients are for atoms at rest. Vzz is the tensor's principal value of largest size. A coupling is the size of eQVzz/h, for the isotope's tabulated quadrupole moment Q (Stone, IAEA, INDC(NDS)-0833, 2021). A site's number counts its element's sites in the structure's order.", "The gradients are those of the magnetic state, whose order, uneven filling of the orbitals or slight distortion can give a site a gradient or an asymmetry that the structure's symmetry forbids. Where it makes a site's atoms differ, the largest is given. An NQR line leaves out the hyperfine field of that order, which would split it.", "The remaining notes are on the crystal's structure and ground state.", "r²SCAN puts the magnetic metals Cr, Fe and Co too low in energy beside many of their compounds, so one that has been made can seem unstable, most of all where that element is among its competing phases."], "caution": "Some of these results are doubtful; see the notes after them.", "values": {"sites": {"Sc1": {"Vzz_1e21_V_per_m2": -2.3, "asymmetry": 0.97, "isotope": "45Sc", "quadrupole_coupling_size_MHz": 12.3, "highest_NQR_line_MHz": 2.36}, "Sc2": {"Vzz_1e21_V_per_m2": 3.07, "asymmetry": 0.51, "isotope": "45Sc", "quadrupole_coupling_size_MHz": 16.3, "highest_NQR_line_MHz": 3.4}, "Sc3": {"Vzz_1e21_V_per_m2": 1.07, "asymmetry": 0.56, "isotope": "45Sc", "quadrupole_coupling_size_MHz": 5.71, "highest_NQR_line_MHz": 1.18}, "Co": {"Vzz_1e21_V_per_m2": 3.42, "asymmetry": 0.77, "isotope": "59Co", "quadrupole_coupling_size_MHz": 34.7, "highest_NQR_line_MHz": 6.98}, "Al": {"Vzz_1e21_V_per_m2": 1.35, "asymmetry": 0.6, "Vzz_axis": "at 82° to its shortest bond (to Co)", "isotope": "27Al", "quadrupole_coupling_size_MHz": 4.79, "highest_NQR_line_MHz": 1.35}}}, "structure": {"cell": {"a": 15.083, "b": 3.986, "c": 6.375, "beta": 93.86}, "sites": [["Sc", "4i", 0.0033, 0, 0.248], ["Sc", "4i", 0.2132, 0, 0.3332], ["Sc", "4i", 0.3522, 0, 0.0144], ["Co", "4i", 0.167, 0, 0.7243], ["Al", "4i", 0.4018, 0, 0.4777]], "relaxed_in": "r²SCAN", "starting_structure": "a calculated one from the Alexandria database"}, "ground_state": {"method": "r²SCAN", "program": "dft", "energy_above_hull_meV_per_atom": 87, "magnetic_order": "antiferromagnetic", "kind_of_order_is_decided_in_this_method": false}, "notes_on_the_results": {"notes": ["By Löwdin's projections, Al's p orbital along the axis of Vzz holds 0.88 electrons, and the two across it 0.95 each on average. These counts move charge from anions to cations, so they compare only between sites with like neighbours, and to about 0.03 electron. In our tests an imbalance of under 0.2 electron followed the gradient poorly.", "At Sc1, Sc2, Sc3 and Co, a coarser mesh of k-points may change the gradient by up to a quarter, or by 0.04 × 10²¹ V/m² where it is small.", "Where the asymmetry is near 1, Vzz's sign and axis say little.", "The remaining notes are on the crystal's structure and ground state.", "The magnetic order is undecided, since the lowest states are too close to rank with confidence. Only some starts reach its moments, and DFT often gives such a metal moments that the real one lacks, so this one's may not be real."]}, "run_times": {"this_property": ["r²SCAN single point with electric field gradients, 2 runs (20 atoms, spin-polarised): 3.4 min (252 k-points) and 6.4 min (480 k-points) on 16 vCPUs (AMD EPYC).", "r²SCAN single point (20 atoms, 320 k-points, spin-polarised): 2.9 min on 16 vCPUs (AMD EPYC).", "Together these used 3.4 vCPU-hours."]}}